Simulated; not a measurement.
{"formula": "Sc5Mg4Co2", "space_group": "Pbam", "property": "Bader charges", "method": {"name": "r²SCAN, with Bader's analysis of the density", "program": "our DFT code", "known_error": "In our tests on over 100 crystals, our DFT code's and VASP's mean charges of an element differed by 0.01 e in the median, and by about 0.3 e at most, in perchlorates, where our DFT code's match a calculation with all the electrons."}, "notes": ["Sites are numbered by element in the order of the structure's list, and are given only where an element's atoms differ by 0.05 e or more.", "A Bader charge is not an oxidation state: in a salt it's usually smaller, and in an alloy it also counts how the atoms share the space.", "Our own script averages the atoms' charges, and gives any maximum of the density on a bond between two like atoms of a non-metal or metalloid to those atoms.", "Electrons between the atoms, as in an electride, count as an atom's unless the density has a maximum there.", "The remaining notes are on the crystal's structure and ground state.", "r²SCAN puts the magnetic metals Cr, Fe and Co too low in energy beside many of their compounds, so one that has been made can seem unstable, most of all where that element is among its competing phases.", "r²SCAN can give a metal moments that are too large, or that the real one lacks, and can choose the wrong order."], "structure": {"cell": {"a": 7.676, "b": 17.889, "c": 3.287}, "sites": [["Sc", "2a", 0, 0, 0], ["Sc", "4g", 0.1485, 0.4007, 0], ["Sc", "4g", 0.2034, 0.719, 0], ["Mg", "4h", 0.0292, 0.848, 0.5], ["Mg", "4h", 0.1794, 0.5615, 0.5], ["Co", "4h", 0.0744, 0.297, 0.5]], "relaxed_in": "r²SCAN", "starting_structure": "a calculated one from the Alexandria database"}, "values": {"mean_charges_e": {"Sc": 1.09, "Mg": 0.1, "Co": -2.94}, "charges_of_unlike_sites_e": {"Sc1": 0.55, "Sc2": 1.11, "Sc3": 1.35, "Mg1": 0.4, "Mg2": -0.19}, "mean_basin_volumes_Å3": {"Sc": 15.6, "Mg": 19.9, "Co": 33.9}}, "ground_state": {"method": "r²SCAN", "program": "our DFT code", "energy_above_hull_meV_per_atom": 83, "magnetic_order": "antiferromagnetic"}, "run_times": {"this_property": ["Our DFT code, r²SCAN single point with Bader charges (22 atoms, 200 k-points, spin-polarised): 6.4 min on 16 vCPUs (Intel Xeon)."]}}